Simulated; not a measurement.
{"material": "A free film of polar orthorhombic (Pmn2₁) HfO2 with (110) faces, 8 layers of cations thick, at its crystal's own lattice, bare", "series": ["A free film of HfO2 with faces that come from the fluorite cube's {111}, 8 layers of cations thick, at its crystal's own lattice, bare. What changes is the phase and its face.", "A free film of polar orthorhombic (Pmn2₁) HfO2 with (110) faces, at its crystal's own lattice, bare. What changes is the thickness."], "method": "Plane-wave PAW DFT in VASP 6.6.1, with static nuclei and a 600 eV cutoff, on a neutral periodic film of Hf32O64 with 14 Å of vacuum and a dipole correction. It was cut from the crystal's r²SCAN+rVV10 structure (indexed on a cell of 3.406, 5.131 and 3.787 Å at 90.0°, 90.0° and 90.0°), with a face of 7.230 × 7.230 Å at 63.2°. Energies are on a 1×2 k-mesh that is shifted off Γ. Levels are on a 2×2 one with Γ, which can miss a band's edge, and so are HSE06's energies, as differences from r²SCAN+rVV10's. One-shot HSE06 is HSE06's energy and levels on r²SCAN+rVV10's orbitals, without self-consistency. There is no vibrational energy, substrate or electrode. The learned potential PET-MAD, with an electrostatic term of ours, relaxed 267 arrangements of a face on 1 cut between the layers of cations, with the inside held, and then 25 whole films. It also relaxed 3 starts made from the forms that like films take at another thickness or strain, in a smaller cell or in a like compound. With steps from PET-MAD, r²SCAN+rVV10 relaxed 4 structures, and this is the lowest that keeps the phase. The others ended +0.12, +0.12 and +0.24 eV from it. No larger cell was searched, and no other phase unless this film or a like one fell into it. Every atom was free, with no symmetry. The other functionals' values are single points on that structure and on its crystal's. By our own marks, a film keeps its phase if at most a twentieth of its middle layers' bonds break, as few are new, and as vectors they lie within 0.35 Å of the crystal's on average. A bond that moves by over 1.2 Å counts as broken.", "known_errors": ["r²SCAN+rVV10's bare surface energies, as means over Wulff shapes, against 17 measured on oxides, nearly all by calorimetry on powders: 28% off on average (our mark is 25%), and 7 are too large in size; the changes between them are 79% off (mark 50%), and 37 of 49 go the right way. This missed our marks. The measurements disagree too: monoclinic ZrO2 has 3.45 J/m² by its heat of solution (Radha et al., 2009), and 1.93 by that of adsorbing water (Drazin and Castro, 2015).", "r²SCAN+rVV10's shifts of the outer atoms, against 18 from diffraction on TiO2, Al2O3, MgO and ZnO: 64% off on average (our mark is 40%), and 12 are too large in size; 16 of 18 have the right sign. This missed our marks.", "The crystals' ionisation energies in HSE06, one-shot or self-consistent, against 9 from photoemission on oxides and GaN: 7% off on average (our mark is 10%), and 3 are too large in size; the changes between them are 71% off (mark 50%), and 24 of 27 go the right way. This missed our marks.", "A search with twice the effort, from another seed, found a lower form, by over 0.02 J/m², in 0 of 40 bare films that keep their phase. The largest gain was 0.00 J/m², or 0% of their mean surface energy.", "The records give the forms so found, but a film with no such start may have missed as much.", "In PBEsol, Quantum ESPRESSO's energies for each area differ from VASP's by 1.1% on average, in 82 of our bare films.", "On average over the 348 of our bare HfO2 films that had both, one-shot HSE06 differs from self-consistent HSE06 by 0.3% in the energy for each area, +0.05 eV (+0.6%) in the ionisation energy and +0.13 eV (+2.5%) in the gap.", "Another code, our DFT code, with its own PAW files, puts the polar, antipolar and tetragonal crystals' r²SCAN+rVV10 energies over the monoclinic's within 2.1 meV per cation of VASP's, and within 3.5%."], "thickness_at_the_crystal's_density_nm": 2.27, "r²SCAN+rVV10_phase": "Of the 140 bonds that its middle has as cut, it has broken 0, and it has made 0 new. As vectors they lie 0.01 Å from the crystal's. The coordination there is 6.7. So it keeps its phase.", "energies": {"about": "The film's energy over that of its crystal, for the area of its two faces, so it's their mean.", "surface_energy_J_per_m2": {"r²SCAN+rVV10": 1.659, "r²SCAN": 1.412, "PBEsol": 1.335, "LDA": 1.576, "one-shot HSE06": 1.288, "spread_as_percent_of_the_main_value": 22}, "the_compound's_usual_phase": "monoclinic (P2₁/c)", "the_film's_energy_over_that_phase's_crystal_meV_per_cation": {"r²SCAN+rVV10": 411.7, "r²SCAN": 381.9, "PBEsol": 358.0, "LDA": 387.7, "one-shot HSE06": 370.5}, "its_own_crystal's_part_of_that_meV_per_cation": {"r²SCAN+rVV10": 109.9, "r²SCAN": 125.0, "PBEsol": 115.1, "LDA": 101.0, "one-shot HSE06": 136.2}}, "r²SCAN+rVV10_stress": {"about": "The film's stress beyond its crystal's, as the mean of its two faces. It's positive where a face would shrink, and x is along the cell's first axis.", "surface_stress_N_per_m": {"xx": 5.08, "yy": 4.34, "xy": 0.71}}, "r²SCAN+rVV10_polarisation": {"cations'_mean_shift_against_the_anions_along_x_y_and_the_normal_A": {"in_the_crystal": [0.164, -0.267, 0.0], "in_the_film's_middle": [0.165, -0.269, 0.0]}, "about_that_shift": "The film's is the crystal's, plus the mean change in each middle cation's offset from the centre of the 8 anions that are its nearest in the unstrained crystal.", "that_shift_in_the_middle_along_the_crystal's_as_percent_of_it": 100}, "levels_eV": {"the_top's_vacuum_over_the_bottom's": {"r²SCAN+rVV10": -0.01, "r²SCAN": -0.01, "PBEsol": -0.01, "LDA": -0.01}, "about_the_edges": "Against the vacuum beside each face. The film's own edges are its last filled and first empty levels, wherever in the film they lie. The crystal's edges are those of the bulk, placed by the mean potential at the middle layers' cations, so they leave out surface states and confinement.", "the_film's_own_edges": {"r²SCAN+rVV10": {"top": {"ionisation_energy": 6.85, "electron_affinity": 2.89}, "bottom": {"ionisation_energy": 6.86, "electron_affinity": 2.89}, "gap": 3.97}, "one-shot HSE06": {"top": {"ionisation_energy": 7.61, "electron_affinity": 2.41}, "bottom": {"ionisation_energy": 7.61, "electron_affinity": 2.41}, "gap": 5.2}}, "the_crystal's_edges": {"r²SCAN+rVV10": {"top": {"ionisation_energy": 7.18, "electron_affinity": 2.91}, "bottom": {"ionisation_energy": 7.18, "electron_affinity": 2.91}, "gap": 4.27}, "one-shot HSE06": {"top": {"ionisation_energy": 7.93, "electron_affinity": 2.42}, "bottom": {"ionisation_energy": 7.94, "electron_affinity": 2.43}, "gap": 5.51}}}, "r²SCAN+rVV10_structure": {"about": "Coordinations are Hoppe's effective ones, with their weighted bond lengths. An anion's charge is Bader's, with its hydrogens'. A face's anions are those down to 1.2 Å under its outer layer of cations.", "space_group_within_0.05_A": "P2_1", "its_cut_leaves_two_like_faces": true, "the_crystal": {"coordination": 6.7, "bond_A": 2.128, "bader_charge_e": 2.66, "anions": ["4 O on 3 cations at 2.09 Å, -1.32 e", "4 O on 4 cations at 2.19 Å, -1.34 e"]}, "layers_of_cations_from_the_top": {"coordination": [5.7, 6.7, 6.7, 6.7, 6.7, 6.7, 6.7, 5.6], "bond_A": [2.114, 2.126, 2.128, 2.127, 2.127, 2.128, 2.126, 2.114], "bader_charge_e": [2.64, 2.66, 2.66, 2.66, 2.66, 2.66, 2.66, 2.64]}, "spacings_between_them_A": [2.804, 2.84, 2.836, 2.837, 2.836, 2.84, 2.804], "their_changes_from_the_crystal's_percent": [-1.2, 0.1, -0.1, 0.0, -0.1, 0.1, -1.2], "each_face's_anions_and_any_foreign_ones_inside": {"top": ["2 O on 2 cations at 2.03 Å, -1.29 e", "4 O on 3 cations at 2.14 Å, -1.33 e", "2 O on 4 cations at 2.19 Å, -1.34 e"], "bottom": ["2 O on 2 cations at 2.03 Å, -1.29 e", "4 O on 3 cations at 2.14 Å, -1.33 e", "2 O on 4 cations at 2.19 Å, -1.34 e"]}, "cell_A": [[7.23, 0.0, 0.0], [3.262, 6.452, 0.0], [0.0, 0.0, 35.6]], "fractional_positions": {"O": "0.3090 0.4725 0.8034; 0.8090 0.9725 0.8034; 0.9212 0.4255 0.7955; 0.4212 0.9255 0.7955; 0.5758 0.5548 0.7620; 0.0758 0.0548 0.7620; 0.0342 0.6830 0.7525; 0.5342 0.1830 0.7525; 0.6647 0.8052 0.7248; 0.1647 0.3052 0.7248; 0.2882 0.7648 0.7153; 0.7882 0.2648 0.7153; 0.4229 0.4048 0.6833; 0.9229 0.9048 0.6833; 0.3869 0.0235 0.6740; 0.8869 0.5235 0.6740; 0.0128 0.1511 0.6451; 0.5128 0.6511 0.6451; 0.6321 0.1157 0.6350; 0.1321 0.6157 0.6350; 0.7687 0.7517 0.6039; 0.2687 0.2517 0.6039; 0.7342 0.3712 0.5942; 0.2342 0.8712 0.5942; 0.3605 0.4973 0.5652; 0.8605 0.9973 0.5652; 0.9797 0.4627 0.5555; 0.4797 0.9627 0.5555; 0.1158 0.0989 0.5242; 0.6158 0.5989 0.5242; 0.0814 0.7181 0.5145; 0.5814 0.2181 0.5145; 0.7076 0.8443 0.4855; 0.2076 0.3443 0.4855; 0.3268 0.8098 0.4758; 0.8268 0.3098 0.4758; 0.4631 0.4458 0.4445; 0.9631 0.9458 0.4445; 0.4285 0.0651 0.4349; 0.9285 0.5651 0.4349; 0.0546 0.1913 0.4058; 0.5546 0.6913 0.4058; 0.6742 0.1568 0.3961; 0.1742 0.6568 0.3961; 0.8102 0.7933 0.3651; 0.3102 0.2933 0.3651; 0.7748 0.4126 0.3550; 0.2748 0.9126 0.3550; 0.4023 0.5385 0.3260; 0.9023 0.0385 0.3260; 0.5211 0.0026 0.3167; 0.0211 0.5026 0.3167; 0.1612 0.1372 0.2848; 0.6612 0.6372 0.2848; 0.1207 0.7607 0.2752; 0.6207 0.2607 0.2752; 0.2429 0.3912 0.2476; 0.7429 0.8912 0.2476; 0.8712 0.3496 0.2381; 0.3712 0.8496 0.2381; 0.5005 0.5042 0.2046; 0.0005 0.0042 0.2046; 0.4534 0.1164 0.1966; 0.9534 0.6164 0.1966", "Hf": "0.7499 0.7501 0.7800; 0.2499 0.2501 0.7799; 0.2744 0.7351 0.7761; 0.7744 0.2351 0.7761; 0.1056 0.0766 0.7005; 0.6056 0.5766 0.7005; 0.6105 0.0885 0.6981; 0.1105 0.5885 0.6981; 0.4493 0.4268 0.6206; 0.9493 0.9268 0.6206; 0.9586 0.4348 0.6184; 0.4586 0.9348 0.6184; 0.7966 0.7733 0.5409; 0.2966 0.2733 0.5409; 0.8053 0.2821 0.5388; 0.3053 0.7821 0.5388; 0.1437 0.1203 0.4612; 0.6437 0.6203 0.4612; 0.6525 0.1290 0.4591; 0.1525 0.6290 0.4591; 0.4911 0.4669 0.3816; 0.9911 0.9669 0.3816; 0.9990 0.4762 0.3794; 0.4990 0.9762 0.3794; 0.8374 0.8149 0.3019; 0.3374 0.3149 0.3019; 0.3493 0.8198 0.2996; 0.8493 0.3198 0.2996; 0.1910 0.1509 0.2239; 0.6910 0.6509 0.2239; 0.6759 0.1755 0.2201; 0.1759 0.6755 0.2201"}}, "run_times": ["a crystal's r²SCAN+rVV10 relaxation in VASP, with steps from PET-MAD (12 atoms): 437 s on 8 vCPUs (AMD EPYC).", "a search of the faces with the learned potential PET-MAD, 2 runs (96 atoms): 324 to 422 s each on 16 vCPUs (AMD EPYC).", "a film's r²SCAN+rVV10 relaxation in VASP, with steps from PET-MAD, 4 runs (96 atoms): 777 to 2,256 s each on 32 vCPUs (AMD EPYC, Intel Xeon).", "relaxations with the learned potential PET-MAD (96 atoms): 40 s on 8 vCPUs (AMD EPYC).", "a film's single points in VASP, in r²SCAN+rVV10, r²SCAN, PBEsol and the LDA, with Bader's charges by critic2 (96 atoms): 1,655 s on 32 vCPUs (AMD EPYC).", "a film's one-shot HSE06 single point in VASP, after one in r²SCAN+rVV10 (96 atoms): 2,196 s on 32 vCPUs (AMD EPYC).", "a crystal's single points in VASP, in r²SCAN+rVV10, r²SCAN, PBEsol and the LDA, with Bader's charges by critic2, 2 runs (12 atoms): 237 to 302 s each on 8 vCPUs (AMD EPYC).", "a crystal's one-shot HSE06 single point in VASP, after one in r²SCAN+rVV10, 3 runs (12 atoms): 135 to 234 s each on 8 vCPUs (AMD EPYC).", "a crystal's r²SCAN+rVV10 relaxation in VASP, with steps from PET-MAD (12 atoms): 473 s on 16 vCPUs (AMD EPYC).", "a crystal's single points in VASP, in r²SCAN+rVV10, r²SCAN, PBEsol and the LDA, with Bader's charges by critic2 (12 atoms): 176 s on 16 vCPUs (AMD EPYC)."]}